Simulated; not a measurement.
{"formula": "NaLiPdO2", "space_group": "Imm2", "property": "spin–orbit splittings at the band edges", "method": {"name": "r²SCAN with spin–orbit coupling", "program": "dft", "known_error": "In our tests on 11 semiconductors with no atom heavier than tellurium, r²SCAN's split-off energies were typically 5% under the measured ones (in Carrier and Wei, arXiv:cond-mat/0403409), while its gaps are usually too narrow, and its spin splittings have had only one test against measurement (Sakano et al., arXiv:1205.3005)."}, "notes": ["The bands, and so the gap, were made self-consistent with spin–orbit coupling, with no atom moved.", "Coordinates of k are in the reciprocal axes of the conventional cell.", "The remaining notes are on the crystal's structure and ground state.", "In our tests on compounds of Rh, Ir, Pd, Pt or Au with oxygen or a halogen, the gap in r²SCAN was typically 30 to 50% narrower than HSE06's, which may itself be too wide."], "values": {"r²SCAN_gap_without_the_coupling_eV": 1.59, "r²SCAN_gap_with_the_coupling_eV": 1.58, "valence_top_at": "zone-boundary point k = (0, 0, 1)", "conduction_bottom_at": "near k = (0.28, 0, 0.98)", "valence_spin_splitting_meV": 0, "valence_spin_splitting_coefficient_α_eV_Å": "under 0.05", "conduction_spin_splitting_meV": 28}, "structure": {"cell": {"a": 3.021, "b": 4.361, "c": 9.254}, "sites": [["Na", "2a", 0, 0, 0], ["Li", "2a", 0, 0, 0.3777], ["Pd", "2a", 0, 0, 0.6719], ["O", "2b", 0, 0.5, 0.0203], ["O", "2b", 0, 0.5, 0.3169]], "relaxed_in": "r²SCAN", "starting_structure": "a calculated one from the Open Quantum Materials Database"}, "ground_state": {"method": "r²SCAN", "program": "dft", "energy_above_hull_meV_per_atom": 57, "magnetic_order": "none"}, "notes_on_the_results": {"notes": ["Without the coupling, neither edge is a threefold level that lies clear of the other bands, so no split-off energy is given.", "Spins at the valence edge: the band's two branches lie within 1 meV of each other. Near the zone-boundary point k = (0, 0, 1) they have no splitting that is linear in k, or one with a coefficient under 0.05 eV Å. The fit gives about 0.005, which is too small to be resolved here.", "Spins at the conduction edge: the band's two branches lie 28 meV apart, with their spins along [0 1 0]. The edge is a valley away from the k-points at which time reversal makes them meet, so it has no linear coefficient."]}, "run_times": {"this_property": ["r²SCAN+SOC single point with band energies (5 atoms, 144 k-points, with a search for the band edges over many further k-points): 36 s on 4 vCPUs (Intel Xeon)."]}}